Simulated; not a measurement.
{"series": "Co(cyclo[CCHCHCHCH])(CO)2*, on the clean faces of conductors", "what_changes": "the face", "about": "These values are gathered from the members' own records, and the series may have further members that aren't given here. A pair of members is compared in the methods that have both. The methods disagree on it if two put it in opposite orders, each by more than any stated margin, and it's otherwise too close to tell if one is within that margin. Signs are counted likewise. A percentage is null where the mean size is within the margin. Agreement between methods doesn't show that they're right.", "quantities": [{"quantity": "the energy of Co(solid) + 7 CH4(g) + 2 H2O(g) → Co(cyclo[CCHCHCHCH])(CO)2* + 14 H2(g), in eV", "methods_and_checks": ["Plane-wave PAW DFT. rev-vdW-DF2 made the structures and vibrations, from starts that learned potentials proposed, and r²SCAN+rVV10, optB88-vdW and RPBE are single points on those structures. optB88-vdW is close kin to rev-vdW-DF2, so their agreement shows little, and RPBE has no dispersion, so it binds large fragments too weakly. A star marks what is adsorbed. Each fragment is alone in its cell on a clean face, where a film that grows is crowded and rough. Energies are electronic, with no zero-point energy unless they say so. Against 9 binding energies of H, O and small molecules on Ru, Rh and Ir, derived from measurements, the mean absolute error was 0.33 eV (29% of the mean size) in rev-vdW-DF2, 0.49 (43%) in r²SCAN+rVV10, 0.33 (29%) in optB88-vdW and 0.29 (25%) in RPBE. In rev-vdW-DF2, all of them were too strong. RPBE's error is mostly that of NH₃ and two alkanes, which it binds too weakly or not at all. In rev-vdW-DF2, 7 differences between them of over 0.2 eV (0.61 on average) were 25% off, and 100% had the right sign. So rev-vdW-DF2 missed our pass mark (0.2 eV and 25%, with differences under 50% off and 85% right in sign). Trends between faces are barely tested. No measured case had a halogen, a precursor or a large ligand, or was on Mo or a compound. In all 26 whole reactions that were checked against tabulated enthalpies (of metal halides, carbonyls and RuO₄), all four methods put the way from the gaseous precursor to the film too far uphill, by a mean 1.6 to 1.9 eV a molecule (47% to 57% of the mean size). Their spread doesn't show this error, and how it's shared among the steps is unknown."], "members": [{"member": "Co(0001)", "note": "It has a ligand that touches its Co only by another atom than the usual C, which is 2.37 Å away. It changes the cell's moment by -2.9 μB in rev-vdW-DF2, but by +1.1 in r²SCAN+rVV10, so their magnetic states may differ. It has a ring that lies on the slab, and holds its Co by only one carbon, so it's well on the way to splitting. In DFT 1 of its 5 starts didn't stay whole, and the lowest of those became Co(cyclo[CCHCHCHCH])(CO)* + CO*, so this minimum may be a high and short-lived one, whose energy is no guide to how strongly the face binds it.", "rev-vdW-DF2": 7.63, "r²SCAN+rVV10": 9.15, "optB88-vdW": 7.62, "RPBE": 10.86}, {"member": "CoAl(110)", "rev-vdW-DF2": 7.17, "r²SCAN+rVV10": 8.24, "optB88-vdW": 7.18, "RPBE": 9.72}, {"member": "CoSi(100)", "note": "It has a moment, but r²SCAN+rVV10 would make the whole slab a magnet. So that method ran without spin, and its energy includes rev-vdW-DF2's change with spin, of -0.00 eV. In DFT 1 of its 3 starts didn't stay whole, and the lowest of those became Co(cyclo[CCHCHCHCH])(CO)* + CO*, so this minimum may be a high and short-lived one, whose energy is no guide to how strongly the face binds it.", "rev-vdW-DF2": 7.51, "r²SCAN+rVV10": 8.7, "optB88-vdW": 7.32, "RPBE": 9.65}, {"member": "CoSi₂(110)", "rev-vdW-DF2": 7.71, "r²SCAN+rVV10": 8.91, "optB88-vdW": 7.54, "RPBE": 9.97}, {"member": "CoSi₂(111)", "note": "In DFT 2 of its 5 starts didn't stay whole, and the lowest of those became Co(cyclo[CCHCHCHCH])(CO)* + CO*, so this minimum may be a high and short-lived one, whose energy is no guide to how strongly the face binds it.", "rev-vdW-DF2": 8.76, "r²SCAN+rVV10": 9.93, "optB88-vdW": 8.55, "RPBE": 10.88}], "agreement": {"margin": 0.05, "all methods but RPBE": {"on_each_member's_sign": {"agree": 5, "disagree": 0}, "on_each_pair's_order": {"agree": 9, "disagree": 1}}, "all methods": {"on_each_member's_sign": {"agree": 5, "disagree": 0}, "on_each_pair's_order": {"agree": 7, "disagree": 2, "too_close_to_tell": 1}}, "r²SCAN+rVV10 against rev-vdW-DF2": {"on_each_member's_sign": {"agree": 5, "disagree": 0}, "on_each_pair's_order": {"agree": 9, "disagree": 1}, "mean_difference": 1.23, "mean_absolute_difference_as_percent_of_the_mean_size": 15.9, "mean_absolute_difference_in_changes_between_members_as_percent_of_their_mean_size": 27.5}, "optB88-vdW against rev-vdW-DF2": {"on_each_member's_sign": {"agree": 5, "disagree": 0}, "on_each_pair's_order": {"agree": 9, "disagree": 1}, "mean_difference": -0.114, "mean_absolute_difference_as_percent_of_the_mean_size": 1.5, "mean_absolute_difference_in_changes_between_members_as_percent_of_their_mean_size": 18.3}, "RPBE against rev-vdW-DF2": {"on_each_member's_sign": {"agree": 5, "disagree": 0}, "on_each_pair's_order": {"agree": 7, "disagree": 2, "too_close_to_tell": 1}, "mean_difference": 2.46, "mean_absolute_difference_as_percent_of_the_mean_size": 31.7, "mean_absolute_difference_in_changes_between_members_as_percent_of_their_mean_size": 77.8}}}]}